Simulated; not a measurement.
{"material": "amorphous Si₀.₈Al₀.₂O₁.₃₈N₀.₃₅ on monolayer MoS₂", "family": "amorphous insulators on monolayer channels", "design": {"channel": "MoS2", "host": "Si", "guest": "Al", "share": 0.2, "nitrogen": 0.2}, "what": "one cell of amorphous Si₀.₈Al₀.₂O₁.₃₈N₀.₃₅", "formula": "Al9N15O61Si35", "method": "Quenched from the melt with the learned potential PET-MAD, which also gave the vibrations, and relaxed with its cell in r²SCAN (our DFT code). The gap with vibrations is from one snapshot, so its difference from the gap at rest is noisy. A gap is at Γ. It passes over one filled level for every 20 anions, and up to as many empty ones that are spread over fewer than ten atoms. The optical permittivity is from r²SCAN in VASP.", "check_against_measurements": {"summary": "This method failed its check, against 20 barriers for holes by photoemission on MoS₂ and WS₂ of one or more layers. A change of insulator was 1.31 eV off (root mean square), where 0.5 was allowed and predicting no change gives 1.28. The values were 1.0 eV off, and the worst, one each of TiO₂ and ZnO, 2.5 eV. Three changes of channel on silica were 0.95 eV off, against 0.57. Six conduction edges by internal photoemission were from 0.4 eV too low to 1.4 eV too high. These figures are from before hydrogen was tethered to the anions in the melt. The channel's gap, which the barrier for electrons subtracts, is unchecked, as are the density, the permittivity and the bonds.", "properties": {}}, "caveats": ["By our own rule, a cell is partly crystallised if its cations' strongest Bragg peak is over half a perfect crystal's. Glassy ones have 0.15 to 0.4 of it, and some lie between.", "The hybrid's gaps of these glasses can miss those of real films by about 2 eV either way. Silica's is 9.9 eV against a measured 8.9 (Afanas'ev and Stesmans, 2000)."], "quench_ps": 13.8, "partly_crystallised": false, "density_g_cm3": 2.472, "optical_permittivity_zz": 2.511, "gap_ev": {"r2scan": 4.373, "hse06": 5.369, "dielectric_dependent_pbe0": 7.533, "dielectric_dependent_pbe0_with_vibrations": 7.554}, "cations": {"Al": {"anions_around": 4.111, "median_bond_angstrom": 1.791}, "Si": {"anions_around": 4.0, "median_bond_angstrom": 1.639}}, "largest_force_left_ev_angstrom": 0.046, "structure_from_learned_potential": {"lattice_angstrom": [[11.746, 0.0, 0.0], [0.0, 11.746, 0.0], [0.0, 0.0, 11.746]], "sites_fractional": [["O", 0.4476, 0.3032, 0.8881], ["Al", 0.3327, 0.1873, 0.4379], ["O", 0.4006, 0.5566, 0.0789], ["O", 0.7527, 0.4429, 0.6336], ["Si", 0.7551, 0.7633, 0.8228], ["O", 0.0643, 0.5031, 0.1205], ["Si", 0.6564, 0.5872, 0.8594], ["O", 0.9052, 0.763, 0.8492], ["O", 0.5478, 0.8043, 0.2487], ["Al", 0.8976, 0.0207, 0.6564], ["O", 0.093, 0.2693, 0.1727], ["O", 0.3882, 0.1806, 0.7096], ["N", 0.482, 0.6384, 0.4143], ["O", 0.975, 0.5314, 0.4709], ["O", 0.4277, 0.9853, 0.1951], ["N", 0.8929, 0.3286, 0.7817], ["O", 0.9675, 0.0796, 0.1405], ["O", 0.6228, 0.5932, 0.1353], ["Si", 0.9488, 0.0862, 0.2851], ["Si", 0.0053, 0.2966, 0.7068], ["O", 0.2081, 0.0588, 0.1427], ["O", 0.7792, 0.091, 0.7289], ["O", 0.9843, 0.0288, 0.5343], ["O", 0.1613, 0.7055, 0.7289], ["O", 0.3608, 0.3035, 0.1028], ["Si", 0.647, 0.3725, 0.5876], ["Si", 0.5334, 0.5232, 0.0569], ["O", 0.1313, 0.2858, 0.7674], ["Si", 0.5892, 0.353, 0.2316], ["Al", 0.1046, 0.1447, 0.0913], ["O", 0.6977, 0.6575, 0.3311], ["Si", 0.1799, 0.6358, 0.6108], ["O", 0.0007, 0.3239, 0.5738], ["Al", 0.7066, 0.1038, 0.2653], ["Si", 0.4729, 0.4876, 0.4155], ["O", 0.5619, 0.9211, 0.0404], ["N", 0.6021, 0.2205, 0.2841], ["Si", 0.9707, 0.5965, 0.1634], ["N", 0.0699, 0.1363, 0.3538], ["Si", 0.0141, 0.657, 0.4205], ["O", 0.0962, 0.1417, 0.9446], ["N", 0.4666, 0.4146, 0.2881], ["O", 0.3568, 0.4014, 0.7012], ["Si", 0.6563, 0.9484, 0.5199], ["O", 0.4792, 0.7716, 0.6146], ["Si", 0.5952, 0.1859, 0.4299], ["O", 0.6281, 0.8265, 0.4572], ["Si", 0.2879, 0.1049, 0.6559], ["N", 0.3229, 0.617, 0.595], ["Si", 0.4752, 0.2821, 0.0227], ["Si", 0.3428, 0.3598, 0.2307], ["O", 0.8393, 0.1627, 0.2996], ["O", 0.1207, 0.6958, 0.5026], ["O", 0.3393, 0.81, 0.452], ["N", 0.5872, 0.97, 0.6568], ["Si", 0.9876, 0.8813, 0.8727], ["Si", 0.3047, 0.4724, 0.5959], ["O", 0.1045, 0.3659, 0.3877], ["O", 0.2263, 0.6628, 0.1434], ["O", 0.1193, 0.8453, 0.8908], ["O", 0.9223, 0.7552, 0.4416], ["O", 0.9893, 0.1468, 0.7344], ["Si", 0.1147, 0.1551, 0.8142], ["Si", 0.3286, 0.6732, 0.0528], ["O", 0.2039, 0.0675, 0.7588], ["N", 0.6466, 0.0498, 0.417], ["O", 0.9228, 0.9572, 0.3213], ["Si", 0.0603, 0.4277, 0.5036], ["O", 0.3342, 0.8542, 0.7863], ["O", 0.7358, 0.8962, 0.8238], ["Si", 0.1616, 0.559, 0.2046], ["Si", 0.6108, 0.0493, 0.022], ["Si", 0.587, 0.7344, 0.3617], ["N", 0.2137, 0.1566, 0.5426], ["O", 0.3463, 0.9829, 0.6002], ["O", 0.6926, 0.4343, 0.2755], ["O", 0.7986, 0.936, 0.5582], ["O", 0.5403, 0.5816, 0.9303], ["O", 0.249, 0.4612, 0.2421], ["O", 0.3555, 0.4324, 0.4739], ["Al", 0.3188, 0.0739, 0.2313], ["Si", 0.4839, 0.873, 0.146], ["O", 0.4004, 0.7845, 0.0831], ["Si", 0.7144, 0.5628, 0.2341], ["Si", 0.1329, 0.2597, 0.3024], ["O", 0.1604, 0.944, 0.4698], ["N", 0.1577, 0.4868, 0.5969], ["O", 0.2764, 0.6866, 0.9254], ["Si", 0.8957, 0.6453, 0.9323], ["O", 0.7545, 0.6758, 0.9479], ["N", 0.7302, 0.0508, 0.1105], ["N", 0.0537, 0.6326, 0.281], ["O", 0.3351, 0.0371, 0.3829], ["N", 0.5664, 0.3805, 0.0822], ["O", 0.9172, 0.5467, 0.8453], ["O", 0.8558, 0.1505, 0.9562], ["O", 0.5213, 0.1538, 0.0469], ["Si", 0.4083, 0.7059, 0.5214], ["Al", 0.8497, 0.1918, 0.8208], ["Al", 0.4445, 0.8898, 0.6878], ["Si", 0.1063, 0.0741, 0.4795], ["N", 0.2838, 0.2403, 0.3003], ["O", 0.8433, 0.563, 0.1908], ["O", 0.7056, 0.4623, 0.8638], ["O", 0.5667, 0.3261, 0.6949], ["N", 0.6815, 0.6726, 0.748], ["O", 0.4686, 0.2048, 0.4824], ["O", 0.6796, 0.2599, 0.5139], ["Si", 0.4431, 0.3037, 0.7489], ["Al", 0.817, 0.458, 0.767], ["O", 0.9592, 0.6761, 0.0479], ["O", 0.6224, 0.0674, 0.8818], ["Al", 0.9067, 0.8994, 0.4535], ["Si", 0.2289, 0.7768, 0.8308], ["Si", 0.8618, 0.0497, 0.0468], ["Si", 0.6699, 0.0062, 0.7681], ["O", 0.9687, 0.9376, 0.7523], ["Si", 0.2971, 0.9364, 0.4702], ["O", 0.9231, 0.9404, 0.9804], ["O", 0.5721, 0.4514, 0.5023]]}, "structure_after_r2scan": {"lattice_angstrom": [[11.931, -0.099, -0.205], [-0.099, 11.76, -0.107], [-0.205, -0.107, 11.551]], "sites_fractional": [["O", 0.4441, 0.3048, 0.8892], ["Al", 0.3323, 0.1833, 0.4407], ["O", 0.4063, 0.5639, 0.0747], ["O", 0.7531, 0.442, 0.6418], ["Si", 0.7554, 0.7619, 0.8187], ["O", 0.0545, 0.4979, 0.1151], ["Si", 0.6585, 0.5846, 0.8564], ["O", 0.906, 0.7635, 0.8464], ["O", 0.5425, 0.8064, 0.2467], ["Al", 0.8997, 0.0206, 0.6537], ["O", 0.0918, 0.2644, 0.1712], ["O", 0.3907, 0.1806, 0.7085], ["N", 0.4824, 0.6394, 0.4151], ["O", 0.9794, 0.5317, 0.4699], ["O", 0.4283, 0.9936, 0.1939], ["N", 0.9005, 0.3274, 0.7879], ["O", 0.963, 0.0789, 0.1431], ["O", 0.6276, 0.596, 0.128], ["Si", 0.9437, 0.0859, 0.2877], ["Si", 0.0074, 0.298, 0.7094], ["O", 0.201, 0.051, 0.1427], ["O", 0.7833, 0.0889, 0.7274], ["O", 0.9891, 0.0192, 0.5337], ["O", 0.1645, 0.7142, 0.7248], ["O", 0.3624, 0.2928, 0.1036], ["Si", 0.6451, 0.3744, 0.5931], ["Si", 0.5337, 0.5245, 0.051], ["O", 0.1329, 0.2851, 0.7721], ["Si", 0.5867, 0.3574, 0.234], ["Al", 0.0986, 0.1366, 0.0924], ["O", 0.6951, 0.6655, 0.3304], ["Si", 0.1863, 0.6386, 0.61], ["O", 0.0014, 0.3285, 0.5757], ["Al", 0.7074, 0.1085, 0.2666], ["Si", 0.4722, 0.4888, 0.4181], ["O", 0.554, 0.922, 0.0384], ["N", 0.6053, 0.2252, 0.2835], ["Si", 0.9692, 0.5938, 0.1647], ["N", 0.0676, 0.134, 0.3551], ["Si", 0.0196, 0.6559, 0.4187], ["O", 0.0893, 0.1346, 0.9428], ["N", 0.4642, 0.4123, 0.2898], ["O", 0.3582, 0.4017, 0.7005], ["Si", 0.6555, 0.9524, 0.5172], ["O", 0.4808, 0.7746, 0.622], ["Si", 0.5934, 0.1873, 0.4285], ["O", 0.6225, 0.829, 0.4584], ["Si", 0.2878, 0.1033, 0.6592], ["N", 0.3264, 0.6199, 0.5961], ["Si", 0.4748, 0.2797, 0.024], ["Si", 0.3407, 0.3543, 0.2308], ["O", 0.8403, 0.1656, 0.3047], ["O", 0.1273, 0.6972, 0.5001], ["O", 0.3415, 0.8091, 0.4513], ["N", 0.5881, 0.974, 0.6525], ["Si", 0.9894, 0.8822, 0.8743], ["Si", 0.3069, 0.4758, 0.596], ["O", 0.1067, 0.3644, 0.3892], ["O", 0.225, 0.6519, 0.1373], ["O", 0.1203, 0.8484, 0.893], ["O", 0.9288, 0.7531, 0.4359], ["O", 0.9907, 0.1473, 0.7285], ["Si", 0.1148, 0.1534, 0.8135], ["Si", 0.3264, 0.6734, 0.0521], ["O", 0.2059, 0.069, 0.7621], ["N", 0.6461, 0.0531, 0.414], ["O", 0.9123, 0.9569, 0.3185], ["Si", 0.0627, 0.4291, 0.5044], ["O", 0.3361, 0.8614, 0.7919], ["O", 0.7382, 0.8948, 0.82], ["Si", 0.1588, 0.5509, 0.1983], ["Si", 0.6099, 0.0477, 0.0208], ["Si", 0.5831, 0.7356, 0.36], ["N", 0.2146, 0.1528, 0.5435], ["O", 0.3448, 0.9822, 0.6031], ["O", 0.6876, 0.4433, 0.2799], ["O", 0.7989, 0.9368, 0.5531], ["O", 0.5416, 0.5742, 0.92], ["O", 0.2465, 0.4535, 0.2333], ["O", 0.3557, 0.4353, 0.4732], ["Al", 0.3149, 0.0717, 0.2293], ["Si", 0.4783, 0.8784, 0.1455], ["O", 0.3865, 0.7919, 0.0872], ["Si", 0.7149, 0.5685, 0.234], ["Si", 0.1325, 0.2564, 0.3037], ["O", 0.1616, 0.9396, 0.465], ["N", 0.1628, 0.4898, 0.5976], ["O", 0.275, 0.6876, 0.9217], ["Si", 0.8962, 0.6502, 0.9339], ["O", 0.7579, 0.6807, 0.9471], ["N", 0.7295, 0.0482, 0.1107], ["N", 0.0596, 0.6271, 0.2801], ["O", 0.3325, 0.0339, 0.3825], ["N", 0.5621, 0.3832, 0.0832], ["O", 0.92, 0.5491, 0.8495], ["O", 0.8531, 0.1454, 0.9564], ["O", 0.525, 0.1538, 0.0423], ["Si", 0.4113, 0.7076, 0.5234], ["Al", 0.8559, 0.1903, 0.8215], ["Al", 0.4455, 0.8943, 0.6924], ["Si", 0.1075, 0.0678, 0.4785], ["N", 0.2808, 0.237, 0.3017], ["O", 0.8431, 0.5665, 0.196], ["O", 0.7136, 0.4641, 0.8723], ["O", 0.5655, 0.3298, 0.6996], ["N", 0.6796, 0.6687, 0.7439], ["O", 0.469, 0.2041, 0.4782], ["O", 0.6761, 0.2615, 0.5193], ["Si", 0.4435, 0.306, 0.7489], ["Al", 0.8219, 0.4531, 0.7767], ["O", 0.9589, 0.6805, 0.0543], ["O", 0.6248, 0.0629, 0.88], ["Al", 0.9049, 0.8954, 0.4504], ["Si", 0.2304, 0.7841, 0.8326], ["Si", 0.8577, 0.0454, 0.047], ["Si", 0.6746, 0.0058, 0.7656], ["O", 0.9693, 0.94, 0.7538], ["Si", 0.2961, 0.9333, 0.469], ["O", 0.9227, 0.9376, 0.9824], ["O", 0.571, 0.4541, 0.5077]]}, "run_times": ["r²SCAN and HSE06 on the channel in our DFT code, 2 runs (3 to 12 atoms): 8 to 30 s each on 16 vCPUs (AMD EPYC, Intel Xeon).", "melt, quench and vibrations of the glass with PET-MAD, 6 runs (120 atoms): 2,501 to 3,074 s each on 4 vCPUs (AMD EPYC).", "r²SCAN relaxation of the glass in our DFT code, 6 runs (120 atoms): 108 to 483 s each on 16 vCPUs (AMD EPYC, Intel Xeon).", "levels of the glass in our DFT code, once with HSE06 and twice with dielectric-dependent PBE0, 6 runs (120 atoms): 172 to 740 s each on 16 vCPUs (AMD EPYC, Intel Xeon).", "melt and quench of the film with PET-MAD, 16 runs (148 atoms): 1,527 to 3,148 s each on 4 vCPUs (AMD EPYC, Intel Xeon).", "relaxation of the sheet on the film with PET-MAD and D3, 16 runs (184 atoms): 386 to 922 s each on 4 vCPUs (AMD EPYC, Intel Xeon).", "r²SCAN+rVV10 relaxation of the stack in our DFT code, 16 runs (184 atoms): 56 to 193 s each on 16 vCPUs (AMD EPYC, Intel Xeon)."]}